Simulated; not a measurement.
{"formula": "K2CuFe(CN)6", "space_group": "C2/m", "property": "a calculation that gave no result", "of": {"calculation": "magnetocrystalline anisotropy", "settings": {"functional": "r2SCAN", "self-consistent": false}}, "method": {"name": "magnetocrystalline anisotropy, for the crystal as relaxed in r²SCAN", "program": "dft"}, "notes": ["The remaining notes are on the crystal's structure and ground state.", "r²SCAN can choose the wrong magnetic order, or give one to a crystal that really has none."], "caution": "The crystal's structure or ground state is in some doubt; see the notes after the results.", "structure": {"cell": {"a": 12.306, "b": 6.906, "c": 6.903, "beta": 121.57}, "sites": [["K", "4i", 0.2526, 0, 0.7827], ["Cu", "2a", 0, 0, 0], ["Fe", "2d", 0, 0.5, 0.5], ["C", "4i", 0.3248, 0, 0.4026], ["C", "8j", 0.0308, 0.3123, 0.7181], ["N", "4i", 0.2168, 0, 0.3436], ["N", "8j", 0.053, 0.2014, 0.8623]], "relaxed_in": "r²SCAN", "starting_structure": "a calculated one from the Materials Project"}, "ground_state": {"method": "r²SCAN", "program": "dft", "energy_above_hull_meV_per_atom": 158, "magnetic_order": "ferromagnetic", "kind_of_order_is_decided_in_this_method": false}, "notes_on_the_results": {"notes": ["The anisotropy is not settled, since second variation couldn't be solved, and self-consistent runs alone aren't made for an order of so low a symmetry. The finest k-mesh has 48 points, with a smearing of 0.05 eV.", "The remaining notes are on the crystal's structure and ground state.", "The crystal's relaxation moved far from the starting structure.", "The crystal's relaxation began in space group P-1 with 16 atoms in the primitive cell, and ended within 0.03 Å of the higher symmetry of space group C2/m.", "The magnetic order is undecided, since the lowest states are too close to rank with confidence.", "The gap depends on the order: in r²SCAN and on the same k-points, another state, with opposed spins and no net moment, has a gap that is 0.07 eV wider.", "Without a U, the gap in r²SCAN of a compound with moments on an open d shell can be several times too narrow."]}, "run_times": {"this_calculation": ["r²SCAN single point with force-theorem magnetic anisotropy, stopped by an error (16 atoms, 48 k-points, spin-polarised): 43 s on 16 vCPUs (AMD EPYC).", "r²SCAN single point (16 atoms, 48 k-points, spin-polarised): 17 s on 16 vCPUs (AMD EPYC).", "pymatgen, Ewald sums of magnetic dipoles: 1 s on 4 vCPUs (AMD EPYC).", "Together these used 16 vCPU-minutes."]}}